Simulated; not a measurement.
{"formula": "YBi2NiO6", "space_group": "R3", "property": "band gap and magnetic moments under pressure", "method": {"name": "r²SCAN+U (U = 2.4 eV on Ni), from cells of slightly less and more volume with the shape and atoms relaxed, at 0 K", "program": "dft", "known_error": "In our tests of r²SCAN on nine mostly stiff crystals without moments, the gap's dE/d ln V was on average 1.0 eV from the measured one and its dE/dP 7 meV per GPa, though a soft crystal's error per GPa can be many times that, and those tests say nothing of a magnet's slopes."}, "notes": ["The slopes leave out spin–orbit coupling, which can change them.", "The remaining notes are on the crystal's structure and ground state.", "In our tests on oxides of divalent Mn or Ni, the gap in r²SCAN with a U was mostly too narrow, by up to 1.8 eV.", "r²SCAN+U can choose the wrong magnetic order, or give one to a crystal that really has none."], "caution": "Some of these results are doubtful; see the notes after them.", "structure": {"cell": {"a": 5.719, "c": 14.776}, "sites": [["Y", "3a", 0, 0, 0], ["Bi", "3a", 0, 0, 0.2144], ["Bi", "3a", 0, 0, 0.7256], ["Ni", "3a", 0, 0, 0.5113], ["O", "9b", 0.0155, 0.726, 0.6058], ["O", "9b", 0.0207, 0.4038, 0.778]], "relaxed_in": "r²SCAN+U (U = 2.4 eV on Ni)", "starting_structure": "a calculated one from the Alexandria database"}, "values": {"gap_slope_with_pressure_meV_per_GPa": 12.9, "gap_slope_with_log_volume_eV": -1.53, "least_direct_gap_slope_with_log_volume_eV": -0.38, "log_moment_slope_with_log_volume": 0.05, "hydrostatic_bulk_modulus_GPa": 118}, "ground_state": {"method": "r²SCAN+U", "program": "dft", "energy_above_hull_meV_per_atom": 143, "band_gap_eV": 0.46, "band_gap_with_spin_orbit_eV": 0.46, "magnetic_order": "antiferromagnetic", "kind_of_order_is_decided_in_this_method": false}, "notes_on_the_results": {"notes": ["With 2% less and more volume (steps of 0.02 in ln V), and the shape and atoms relaxed, in the same magnetic order, the pressure changes by +2.44 and −2.29 GPa, which is a bulk modulus of 118 GPa. Each 1% of volume changes a by 0.21% and c by 0.58%.", "The r²SCAN+U gap changes by +31 meV when squeezed and by −30 meV when stretched, so dE/d ln V is −1.53 eV and dE/dP is 12.9 meV per GPa.", "The least direct gap changes by +7 meV when squeezed and by −8 meV when stretched, so its dE/d ln V is −0.38 eV and its dE/dP is 3.2 meV per GPa.", "The integral of the spin density's size, which is 0.31 μB per atom, changes by −0.11% when squeezed and by +0.08% when stretched, so d ln m/d ln V is 0.05.", "A slope of under 1 eV in the volume is within the method's error, so even its sign is unsure.", "The remaining notes are on the crystal's structure and ground state.", "The magnetic order is undecided, since the lowest states are too close to rank with confidence.", "The gap depends on the order: in r²SCAN+U and on the same k-points, another state, with a net moment of 3.0 μB per formula unit, has a gap that is 0.06 eV narrower."]}, "run_times": {"this_property": ["r²SCAN+U relaxation in a fixed cell, 7 runs (20 atoms, 196 k-points, spin-polarised): from 42 s (2 steps) to 79 s (6 steps) on 16 vCPUs (AMD EPYC), summing to 6.8 min.", "r²SCAN+U single point with band energies, 3 runs (20 atoms, 196 k-points, bands at 27 k-points, spin-polarised): 16 to 32 s each on 16 vCPUs (AMD EPYC), summing to 69 s.", "Together these used 2.1 vCPU-hours."]}}